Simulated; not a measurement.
{"formula": "LiMnHP2O7", "space_group": "P-1", "property": "magnetic ground state among collinear orders", "method": {"name": "r²SCAN+U (U = 1.7 eV on Mn)", "program": "dft", "known_error": "On oxides and halides with a U in our tests, it told rightly whether a magnet has a net moment or is an antiferromagnet in 158 of 184, missed measured ordered moments by 0.3 μB on average, and gave an order to 10 of 11 that really have none. Its competing phases and elements may have used any of our builds. Put on one zero, their energies agreed within 0.13 meV per atom in nine of ten, but about one magnetic run in fifty ended in another state."}, "notes": ["The moments are spins alone, and a site's is that within a sphere whose radius is about 0.4 of its atom's shortest bond.", "A label such as O1 counts that element's sites, in the structure's order.", "In our tests on oxides of divalent Mn or Ni, the gap in r²SCAN with a U was mostly too narrow, by up to 1.8 eV."], "caution": "Some of these results are doubtful; see the notes after them.", "structure": {"cell": {"a": 6.496, "b": 6.462, "c": 6.577, "alpha": 88.19, "beta": 69.4, "gamma": 82.95}, "sites": [["Li", "2i", 0.2266, 0.3938, 0.343], ["Mn", "2i", 0.1046, 0.1526, 0.7757], ["H", "2i", 0.347, 0.6599, 0.9957], ["P", "2i", 0.227, 0.6577, 0.7296], ["P", "2i", 0.36, 0.892, 0.3157], ["O", "2i", 0.0537, 0.8251, 0.8629], ["O", "2i", 0.1283, 0.481, 0.6649], ["O", "2i", 0.2284, 0.0953, 0.4219], ["O", "2i", 0.2314, 0.7639, 0.2199], ["O", "2i", 0.3889, 0.7477, 0.5163], ["O", "2i", 0.3915, 0.5809, 0.8508], ["O", "2i", 0.4054, 0.0957, 0.8287]], "relaxed_in": "r²SCAN+U (U = 1.7 eV on Mn)", "starting_structure": "a calculated one from the Materials Project"}, "values": {"magnetic_order": "antiferromagnetic", "kind_of_order_is_decided_in_this_method": true, "net_moment_μB_per_formula_unit": 0.0, "site_moments_μB": {"Mn": [4.22, -4.22], "O1": [0.03, -0.03]}, "list_of_orders": [{"order": "the ground state's order (spins opposed in none of the Mn–Mn pairs at 3.45 Å, none at 4.84 Å, all at 5.22 Å and all at 5.32 Å)", "energy_meV_per_magnetic_atom": -2.2}, {"order": "spins opposed in all of the Mn–Mn pairs at 3.45 Å, none at 4.84 Å, all at 5.22 Å and all at 5.32 Å", "energy_meV_per_magnetic_atom": -1.9}, {"order": "spins opposed in none of the Mn–Mn pairs at 3.45 Å, all at 4.84 Å, all at 5.22 Å and all at 5.32 Å", "energy_meV_per_magnetic_atom": -1.6}, {"order": "spins opposed in none of the Mn–Mn pairs at 3.45 Å, none at 4.84 Å, none at 5.22 Å and all at 5.32 Å", "energy_meV_per_magnetic_atom": -1.6}, {"order": "parallel spins", "energy_meV_per_magnetic_atom": 0}]}, "ground_state": {"method": "r²SCAN+U", "program": "dft", "energy_above_hull_meV_per_atom": 26}, "notes_on_the_results": {"notes": ["By their coarse meshes of k-points, the list's energies can be several meV off.", "Spins are parallel out to 4.84 Å, and opposed in all of the Mn–Mn pairs at 5.22 Å and in all at 5.32 Å. The spins form alternating (1 −1 0) layers, 4.2 Å apart.", "This is the lowest state found from 16 collinear starts. The list's distances and energies, per Mn, are from rougher runs with fewer k-points, on the structure relaxed from parallel spins. With the full k-points, and relaxed only where that promised a gain, this state lies 2.2 meV per Mn below parallel spins. Relaxing this order promised next to no gain, so its structure is the one to which the parallel start relaxed. The list leaves out further states, from −1.5 up."]}}